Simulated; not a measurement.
{"formula": "NiAuSb", "space_group": "F-43m", "property": "relaxed structure and formation energy", "method": {"name": "r²SCAN", "program": "dft", "known_error": "On compounds other than oxides and halides in our tests, it missed measured formation enthalpies by 0.06 eV per atom and volumes by 1.6% on average. Its competing phases and elements may have used any of our builds. Put on one zero, their energies agreed within 0.13 meV per atom in nine of ten, but about one magnetic run in fifty ended in another state."}, "notes": ["A learned potential took the relaxation's first steps, and DFT finished it. No distortion of lower symmetry was looked for, except any that an order of spins or orbitals brings, so the crystal may be unstable against one.", "The values with spin–orbit coupling rest on a further run, with no atom moved. All the others leave it out.", "The hull is built from a list of measured and predicted phases of these elements, in the same method. Most of those were relaxed by a learned potential and then loosely by DFT, which in a few left the potential's cell as it was.", "In our tests the cohesive energies of 22 transition metals missed by 0.4 eV per atom on average, and a compound carries its elements' errors in proportion.", "The states at the Fermi level are averaged over about 0.1 eV.", "The formation energy is relative to ferromagnetic fcc Ni, fcc Au and rhombohedral Sb.", "Our list of phases has no other structure of this formula, so none was compared."], "structure": {"cell": {"a": 6.033}, "sites": [["Ni", "4a", 0, 0, 0], ["Au", "4c", 0.25, 0.25, 0.25], ["Sb", "4d", 0.75, 0.75, 0.75]], "relaxed_in": "r²SCAN", "before_relaxation": {"source": "a calculated one from the Open Quantum Materials Database", "space_group": "F-43m", "cell": {"a": 6.111}, "sites": [["Ni", "4a", 0, 0, 0], ["Au", "4c", 0.25, 0.25, 0.25], ["Sb", "4d", 0.75, 0.75, 0.75]]}}, "values": {"formation_energy_eV_per_atom": -0.07, "energy_above_hull_meV_per_atom": 100, "cohesive_energy_eV_per_atom": 3.61, "band_gap_eV": 0.0, "states_at_fermi_level_per_eV_per_atom": 0.52, "unenhanced_sommerfeld_coefficient_mJ_per_K2_per_mol_of_atoms": 1.22, "density_g_per_cm3": 11.42, "volume_Å3_per_atom": 18.3, "magnetic_order": "none", "formation_energy_with_spin_orbit_eV_per_atom": -0.068, "band_gap_with_spin_orbit_eV": 0.0, "states_at_fermi_level_with_spin_orbit_per_eV_per_atom": 0.53, "dimensions_of_bonding": 3, "is_polar": false, "nearest_neighbours_Å": {"Ni–Au": 2.61, "Ni–Sb": 2.61}, "neighbours": {"Ni": "4 Au at 2.61 Å and 4 Sb at 2.61 Å", "Au": "4 Ni at 2.61 Å and 6 Sb at 3.02 Å", "Sb": "4 Ni at 2.61 Å and 6 Au at 3.02 Å"}, "lowest_mixture_of_other_formulas": [{"formula": "NiSb", "space_group": "P6_3/mmc", "share_of_atoms": 0.667, "formation_energy_eV_per_atom": -0.255, "structure_is_from": "the Materials Project"}, {"formula": "Au", "share_of_atoms": 0.333}], "energy_above_that_mixture_meV_per_atom": 100}, "notes_on_the_results": {"notes": ["No lower state came from starting with parallel or opposed spins."]}, "run_times": {"relaxation_and_ground_state": ["The learned potential PET-OMat, first guess at the structure, which DFT may not use (3 atoms): 9 s on 4 vCPUs (AMD EPYC).", "r²SCAN single point, 7 runs: from 5 s (3 atoms, 8×8×8 k-mesh, light settings) to 13 s (6 atoms, 256 k-points, spin-polarised, light settings) on 4 vCPUs (AMD EPYC), summing to 59 s.", "r²SCAN relaxation, 2 runs (3 atoms, 4 steps): 8 s (9×9×9 k-mesh) and 17 s (16×16×16 k-mesh) on 4 vCPUs (AMD EPYC).", "r²SCAN single point with band energies (3 atoms, 9×9×9 k-mesh, bands at 145 k-points): 10 s on 4 vCPUs (AMD EPYC).", "r²SCAN single point with density of states (3 atoms, 14×14×14 k-mesh): 11 s on 4 vCPUs (AMD EPYC).", "r²SCAN+SOC single point with density of states (3 atoms, 14×14×14 k-mesh): 10 s on 16 vCPUs (AMD EPYC).", "Together these used 10 vCPU-minutes."]}}